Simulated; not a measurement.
{"formula": "BaMg2Rh", "space_group": "Cmcm", "property": "orbital make-up of the electronic states", "method": {"name": "r²SCAN, with Löwdin's projections of the states", "program": "our DFT code", "known_error": "In our tests on 61 crystals, our DFT code and VASP agreed within 0.05 eV on a centre and 1 point on a share nine times in ten, but another choice of orbitals often changes a share by 10 to 60% of itself, and typically moves a centre by 0.1 eV, or by 0.3 for an early metal's d and 0.7 for a metal's p."}, "notes": ["Our DFT code projects the states on free atoms' orbitals, made orthogonal by Löwdin's method, and our own script averages over energy, so counts and shares are approximate.", "A shell's centre is the mean energy of the middle 80% of its filled states, over all its element's atoms, and its marks are the means around their 10% and 90% points. Its count includes its share of the bonds, so a formally empty shell has one too.", "Energies are from the Fermi level, and states are counted down to −12 eV, or −17 for Ba 5p. A shell may have gaps between its marks, so its centre is a mean and needn't be a level. Weight in a distant band can pull a mark far out, and the centre too.", "Densities of states are of both spins, and are converged to about 5%, except beside narrow peaks and in dips. Those at the Fermi level are averaged over about 0.1 eV, so beside a steep edge they take in its tail.", "The empty d shell of Ba is projected on for the shares, and not for the counts.", "The d shell of Ba is wide enough to take in part of the neighbours' states, so its weight at the Fermi level can be too high.", "These states are calculated without spin–orbit coupling, which would split Ba 5p."], "caution": "Some of these results are doubtful; see the notes after them.", "values": {"filled_shells": {"Ba 5p": {"electrons_per_atom": 6.0, "centre_eV": -13.83, "lower_mark_eV": -14.0, "upper_mark_eV": -13.7}, "Rh 4d": {"electrons_per_atom": 9.1, "centre_eV": -1.82, "lower_mark_eV": -2.7, "upper_mark_eV": -1.1}}, "states_at_the_fermi_level_per_eV_per_atom": 0.6, "mean_states_per_eV_per_atom_in_ranges_from_the_fermi_level": {"−1.5 to 0 eV": 0.67, "−0.3 to 0 eV": 0.59, "0 to 0.3 eV": 0.59, "0 to 1.5 eV": 0.64}, "shares_at_the_fermi_level_percent": {"Ba 5d": 36, "Rh 4d": 20, "the rest": 44}, "states_at_the_fermi_level_per_eV_per_atom_of_its_element": {"Ba 5d": 0.86, "Rh 4d": 0.48}}, "structure": {"cell": {"a": 4.452, "b": 11.738, "c": 8.066}, "sites": [["Ba", "4c", 0, 0.0475, 0.25], ["Mg", "8f", 0, 0.3204, 0.0641], ["Rh", "4c", 0, 0.7781, 0.25]], "relaxed_in": "r²SCAN", "starting_structure": "a calculated one from the Alexandria database"}, "ground_state": {"method": "r²SCAN", "program": "our DFT code", "energy_above_hull_meV_per_atom": 26, "magnetic_order": "none"}, "notes_on_the_results": {"notes": ["Within 1.5 eV of the Fermi level the density of states, per eV and atom and averaged over about 0.1 eV, is highest (2.46) at the lower end of that range. Within 1.5 eV of the Fermi level it is lowest (0.35) at −0.60 eV.", "The rest of the states lies in shells that aren't named, such as most elements' outer s, or in no orbital, as between the atoms. At the Fermi level it is so large that the named shells are a poor description. Most metals' empty p shells aren't projected on, so their neighbours' counts and shares take in part of that weight."]}, "run_times": {"this_property": ["Our DFT code, r²SCAN single point with density of states, 2 runs (8 atoms, 405 k-points, 2,048-point k-mesh for the density of states): 25 to 31 s each on 16 vCPUs (AMD EPYC).", "Of these, the runs added for the analysis of the shells (methods run: r²SCAN) used 6.7 vCPU-minutes.", "Of these, the runs added for the analysis of the Fermi level (methods run: r²SCAN) used 8.3 vCPU-minutes.", "A calculation may also rest on runs that weren't added for it."]}}